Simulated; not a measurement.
{"formula": "LiNiN", "space_group": "Pmc2_1", "property": "band gap", "method": {"name": "HSE06, without phonons or spin–orbit coupling", "program": "dft", "known_error": "In our tests on 44 magnetic insulators of 3d metals, HSE06 missed the measured gap, mostly an edge of absorption, by 0.7 eV on average, and was usually too wide."}, "notes": ["Whether the gap is direct is judged in the zone of the magnetic cell, which is twice as large as the crystal's primitive cell and folds its bands.", "HSE06 can open a false gap in a magnetic chalcogenide, pnictide or intermetallic compound of V, Cr, Fe, Co or Ni that is really a metal, or make a real gap far too wide: in one of our tests three times the measured one.", "The remaining notes are on the crystal's structure and ground state.", "r²SCAN can choose the wrong magnetic order, or give one to a crystal that really has none."], "caution": "The crystal's structure or ground state is in some doubt; see the notes after the results.", "structure": {"cell": {"a": 3.413, "b": 3.547, "c": 6.317}, "sites": [["Li", "2a", 0, 0.2125, 0], ["Ni", "2b", 0.5, 0.2893, 0.3268], ["N", "2a", 0, 0.2855, 0.327]], "relaxed_in": "r²SCAN", "starting_structure": "a calculated one from the Materials Project"}, "values": {"band_gap_eV": 2.2, "gap_type": "indirect", "least_direct_gap_eV": 2.46, "sizes_of_the_largest_moments_within_atomic_spheres_μB": {"Ni": 1.22}}, "ground_state": {"method": "r²SCAN", "program": "dft", "energy_above_hull_meV_per_atom": 188, "band_gap_eV": 0.37, "magnetic_order": "antiferromagnetic"}, "notes_on_the_results": {"notes": ["The remaining notes are on the crystal's structure and ground state.", "The crystal's relaxation began in space group P-6m2 with 3 atoms in the primitive cell, and didn't keep that symmetry.", "Another structure of this formula, one built by analogy with a form of LiCoN, in space group Pnma, lies 96 meV per atom below the crystal."]}, "run_times": {"this_property": ["HSE06 single point with band energies (12 atoms, 54 k-points, bands at 9 k-points, spin-polarised): 44 s on 16 vCPUs (AMD EPYC)."]}}